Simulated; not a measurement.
{"formula": "CaPd2Al3", "space_group": "P6/mmm", "property": "optical response and colour of a metal", "method": {"name": "r²SCAN", "program": "dft", "known_error": "In our tests on 21 metals, its reflectance near 633 nm missed the measured one by 4 percentage points in the median, but by 19 to 28 in copper, TiN and AuAl₂, and in an earlier test by 38 in VN."}, "notes": ["The spectrum is that of independent particles, without local fields or spin–orbit coupling. The free electrons' damping isn't calculated, but taken as 0.1 eV. The transitions between bands are smeared by 0.1 eV, and their lifetimes, which would smooth peaks and dips, are left out.", "A reflectance is a flat surface's at normal incidence, and the colour is that of its mirror reflection in daylight. They and ε are means over polarisations. The film is free-standing and has that mean ε, and the sunlight is AM1.5G. The sphere is far smaller than the wavelength, and a value for a range is a mean over photon energy.", "The lowest plasmon is taken as the first energy at which ε₁ rises through zero with an ε₂ under 2, or under 5 if that zero is sharp. The strongest peak of energy loss can lie far higher. Over 8 eV ε₁ often grazes zero, so the plasmon can be many eV wide, and another zero could have counted. Its energy hasn't been tested against measurement.", "The remaining notes are on the crystal's structure and ground state.", "A crystal with this formula and space group has been made, but this one began from another, predicted structure, and needn't have the same arrangement of atoms."], "structure": {"cell": {"a": 5.457, "c": 4.165}, "sites": [["Ca", "1a", 0, 0, 0], ["Pd", "2c", "1/3", "2/3", 0], ["Al", "3g", 0.5, 0, 0.5]], "relaxed_in": "r²SCAN", "starting_structure": "a calculated one from the Alexandria database"}, "values": {"unscreened_plasma_energy_of_free_electrons_eV": 5.62, "least_unscreened_plasma_energy_over_polarisations_eV": 5.43, "polarisation_of_plasmon_and_onset": "none, as they are those of the mean ε", "lowest_plasmon_eV": 14.69, "interband_onset_eV": null, "reflectance_percent": {"450 nm": 44, "550 nm": 50, "633 nm": 58, "650 nm": 64}, "permittivity_at_633_nm": {"ε1": -5.2, "ε2": 6.5}, "interband_ε2": {"0.5 eV": 70, "0.75 eV": 46, "1 eV": 29, "1.25 eV": 16, "1.5 eV": 8.6, "2 eV": 6.5, "3 eV": 6.8, "5 eV": 7.4}, "plasmonic_quality_−ε1/ε2_at_633_nm": 0.8, "colour_CIELAB": {"L*": 76, "a*": 1, "b*": 7, "C*": 7}, "sunlight_absorbed_by_an_opaque_piece_percent": 32, "daylight_through_a_10_nm_film_percent": 43, "width_of_hyperbolic_range_eV": 0.0, "absorption_of_a_small_sphere_in_water_um2_per_um3": {"400 to 700 nm": 31, "700 to 1350 nm": 4.2}, "mean_interband_ε2_from_800_to_2500_nm": 32}, "ground_state": {"method": "r²SCAN", "program": "dft", "energy_above_hull_meV_per_atom": 49, "magnetic_order": "none"}, "notes_on_the_results": {"notes": ["The free electrons' plasma energy is 5.62 eV (5.4 across c and 6.0 along c). The mean ε₁ first rises through zero at 2.97 eV, but with an ε₂ of 6.7 that is too damped to count as a plasmon. The lowest zero that is sharp, or has little loss, is the plasmon at 14.69 eV.", "Up to 8 eV, the mean ε₂ of the transitions between bands has local peaks of 9.3 at 2.3 eV, 8.7 at 3.5 eV and 8.4 at 4.7 eV. It is already over 1 at 0.3 eV, the lowest energy that is looked at, so no onset is given. A clear window, in which it stays under 1 just above the plasmon, is looked for only where the plasmon lies under 5 eV.", "At 633 nm, depending on the polarisation, it reflects 61% across c and 54% along c, a contrast of 7 points.", "Between 0.5 and 5 eV, a small sphere of it in water absorbs with its most prominent peak at 2.81 eV, where its cross-section for each volume is 40 μm² per μm³ and ε is −4.0 + 7.6i for the polarisation that absorbs most. By 5 eV that cross-section has risen further, to 67. The sphere's plasmon needs ε₁ near −3.5 and a small ε₂.", "From 2.86 eV to 3.32 eV, ε₁ is negative for one polarisation and positive for another, and that is the widest of several such stretches. But to count as hyperbolic it has to be larger in size than ε₂ in both, and no such range is 0.05 eV wide. Within that stretch it comes nearest at 3.09 eV, where ε is 1.3 + 7.1i across c and −1.4 + 7.6i along c.", "The remaining notes are on the crystal's structure and ground state.", "The crystal lies 49 meV per atom above another structure of this formula, a measured one (COD 1552428) in space group P6/mmm too but with its atoms arranged differently."]}, "run_times": {"this_property": ["r²SCAN single point with independent-particle optics (6 atoms, 704 k-points, 77 bands, k·p interpolation between the k-points): 56 s on 4 vCPUs (Intel Xeon)."]}}